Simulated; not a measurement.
{"formula": "V3O5F3", "space_group": "Cc", "property": "electric field gradients and quadrupole couplings", "method": {"name": "r²SCAN+U (U = 1 eV on V)", "program": "dft", "known_error": "In our tests on 74 crystals, none a known magnet or with a U, 83 quadrupole couplings lay typically 10% from the measured ones, but small ones can be far off, and in four salts with nearly degenerate d orbitals Fe's Mössbauer splittings were mostly 1.6 to 3 times too large."}, "notes": ["The gradients are for atoms at rest. Vzz is the tensor's principal value of largest size. A coupling is the size of eQVzz/h, for the isotope's tabulated quadrupole moment Q (Stone, IAEA, INDC(NDS)-0833, 2021). A site's number counts its element's sites in the structure's order.", "The gradients are those of the magnetic state, whose order, uneven filling of the orbitals or slight distortion can give a site a gradient or an asymmetry that the structure's symmetry forbids. Where it makes a site's atoms differ, the largest is given. An NQR line leaves out the hyperfine field of that order, which would split it.", "The remaining notes are on the crystal's structure and ground state.", "r²SCAN+U can choose the wrong magnetic order, or give one to a crystal that really has none.", "A U can give moments to a compound with one d electron that really has none, as it does the metal SrVO₃, and VO₂, whose ions really pair."], "caution": "Some of these results are doubtful; see the notes after them.", "structure": {"cell": {"a": 8.982, "b": 11.379, "c": 4.89, "beta": 91.41}, "sites": [["V", "4a", 0, 0.0898, 0], ["V", "4a", 0.0137, 0.4036, 0.5782], ["V", "4a", 0.2632, 0.1648, 0.5588], ["O", "4a", 0.1328, 0.0711, 0.6992], ["O", "4a", 0.1382, 0.3035, 0.6678], ["O", "4a", 0.3915, 0.169, 0.8732], ["O", "4a", 0.3852, 0.3061, 0.4159], ["O", "4a", 0.4002, 0.0742, 0.3786], ["F", "4a", 0.1204, 0.4616, 0.2692], ["F", "4a", 0.1479, 0.1737, 0.2083], ["F", "4a", 0.4078, 0.4536, 0.8407]], "relaxed_in": "r²SCAN+U (U = 1 eV on V)", "starting_structure": "a calculated one from the Alexandria database"}, "values": {"sites": {"V1": {"Vzz_1e21_V_per_m2": 6.43, "asymmetry": 0.25, "Vzz_axis": "towards a neighbouring O", "isotope": "51V", "quadrupole_coupling_size_MHz": 8.09, "highest_NQR_line_MHz": 1.72}, "V2": {"Vzz_1e21_V_per_m2": 5.46, "asymmetry": 0.59, "Vzz_axis": "at 53° to its shortest bond (to O)", "isotope": "51V", "quadrupole_coupling_size_MHz": 6.86, "highest_NQR_line_MHz": 1.42}, "V3": {"Vzz_1e21_V_per_m2": 4.57, "asymmetry": 0.31, "Vzz_axis": "at 18° to its shortest bond (to O)", "isotope": "51V", "quadrupole_coupling_size_MHz": 5.74, "highest_NQR_line_MHz": 1.22}, "O1": {"Vzz_1e21_V_per_m2": -2.72, "asymmetry": 0.8, "isotope": "17O", "quadrupole_coupling_size_MHz": 1.68, "highest_NQR_line_MHz": 0.46}, "O2": {"Vzz_1e21_V_per_m2": -3.21, "asymmetry": 0.97, "isotope": "17O", "quadrupole_coupling_size_MHz": 1.99, "highest_NQR_line_MHz": 0.528}, "O3": {"Vzz_1e21_V_per_m2": -3.5, "asymmetry": 0.61, "isotope": "17O", "quadrupole_coupling_size_MHz": 2.16, "highest_NQR_line_MHz": 0.61}, "O4": {"Vzz_1e21_V_per_m2": 1.3, "asymmetry": 0.31, "isotope": "17O", "quadrupole_coupling_size_MHz": 0.806, "highest_NQR_line_MHz": 0.237}, "O5": {"Vzz_1e21_V_per_m2": -4.92, "asymmetry": 0.78, "isotope": "17O", "quadrupole_coupling_size_MHz": 3.04, "highest_NQR_line_MHz": 0.834}, "F1": {"Vzz_1e21_V_per_m2": 8.52, "asymmetry": 0.81}, "F2": {"Vzz_1e21_V_per_m2": 11.0, "asymmetry": 0.3}, "F3": {"Vzz_1e21_V_per_m2": 7.64, "asymmetry": 0.97}}}, "ground_state": {"method": "r²SCAN+U", "program": "dft", "energy_above_hull_meV_per_atom": 47, "magnetic_order": "ferromagnetic"}, "notes_on_the_results": {"notes": ["By Löwdin's projections, V1's d orbitals hold 3.14 electrons, and dxy + dx²−y² − (dxz + dyz)/2 − dz² is +0.31, with z along the axis of Vzz; V2's d orbitals hold 3.13 electrons, and dxy + dx²−y² − (dxz + dyz)/2 − dz² is +0.11, with z along the axis of Vzz; V3's d orbitals hold 3.10 electrons, and dxy + dx²−y² − (dxz + dyz)/2 − dz² is +0.42, with z along the axis of Vzz. These counts move charge from anions to cations, so they compare only between sites with like neighbours, and to about 0.03 electron. A positive imbalance makes Vzz more positive, but uneven p orbitals, which aren't counted, often outweigh it.", "Where the asymmetry is near 1, Vzz's sign and axis say little.", "The remaining notes are on the crystal's structure and ground state.", "The electrons with a U may settle in several states, and this is the lowest that a search found in this cell."]}, "run_times": {"this_property": ["r²SCAN+U single point with electric field gradients (22 atoms, 160 k-points, spin-polarised): 69 s on 16 vCPUs (AMD EPYC).", "r²SCAN+U single point (22 atoms, 160 k-points, spin-polarised): 92 s on 16 vCPUs (AMD EPYC).", "Together these used 43 vCPU-minutes."]}}